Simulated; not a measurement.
{"material": "amorphous Hf₀.₈Y₀.₂O₁.₉ on SiGe", "family": "amorphous insulators on silicon, germanium and other cubic channels", "design": {"channel": "SiGe", "host": "Hf", "guest": "Y", "share": 0.2, "nitrogen": 0}, "what": "one cell of amorphous Hf₀.₈Y₀.₂O₁.₉", "formula": "Hf24Y6O57", "method": "Quenched from the melt with the learned potential PET-MAD, which also gave the vibrations, and relaxed with its cell in r²SCAN (our DFT code). The gap with vibrations is from one snapshot, so its difference from the gap at rest is noisy. A gap is at Γ. It passes over one filled level for every 20 anions, and up to as many empty ones that are spread over fewer than ten atoms. The optical permittivity is from r²SCAN in VASP.", "check_against_measurements": {"summary": "This method failed its check, against internal photoemission from one group on 12 channels and photoemission from seven groups on silicon. Between channels, a change in the insulator's conduction edge over the channel's valence edge was 0.68 eV off (root mean square), where 0.5 was allowed and predicting no change gives 0.70. A change of insulator was 0.69 eV off for electrons, against 0.64, and 0.87 for holes, against 0.92. Without silica, both were about twice as far off as predicting no change. Against internal photoemission, the conduction edges of insulators other than silica lay 0.5 eV too low on silicon, on average, and 0.5 eV too high on germanium. Barriers for holes were 0.7 eV too high on average, and Al₂O₃'s and HfO₂'s on silicon 0.9 to 2.3 eV too high. Nine of the alloy channels weren't compared, SiGe among them. The channel's gap, which the barrier for electrons subtracts, is unchecked, as are the density, the permittivity and the bonds.", "properties": {}}, "caveats": ["By our own rule, a cell is partly crystallised if its cations' strongest Bragg peak is over half a perfect crystal's. Glassy ones have 0.15 to 0.4 of it, and some lie between.", "The hybrid's gaps of these glasses can miss those of real films by about 2 eV either way. Silica's is 9.9 eV against a measured 8.9 (Afanas'ev and Stesmans, 2000)."], "quench_ps": 13.8, "partly_crystallised": false, "density_g_cm3": 8.295, "optical_permittivity_zz": 3.958, "gap_ev": {"r2scan": 4.58, "hse06": 5.647, "dielectric_dependent_pbe0": 6.424, "dielectric_dependent_pbe0_with_vibrations": 6.118}, "cations": {"Hf": {"anions_around": 6.208, "median_bond_angstrom": 2.095}, "Y": {"anions_around": 6.667, "median_bond_angstrom": 2.279}}, "largest_force_left_ev_angstrom": 0.057, "structure_from_learned_potential": {"lattice_angstrom": [[10.487, 0.0, 0.0], [0.0, 10.487, 0.0], [0.0, 0.0, 10.487]], "sites_fractional": [["Hf", 0.6741, 0.9638, 0.1651], ["O", 0.1043, 0.8432, 0.4493], ["Hf", 0.6564, 0.0498, 0.7725], ["Hf", 0.4328, 0.3592, 0.469], ["O", 0.9713, 0.3926, 0.8848], ["Hf", 0.4495, 0.0811, 0.9746], ["Y", 0.7495, 0.1221, 0.4215], ["O", 0.8036, 0.7479, 0.957], ["O", 0.2851, 0.2094, 0.2026], ["Hf", 0.3516, 0.3639, 0.0834], ["Y", 0.5943, 0.7544, 0.911], ["O", 0.1746, 0.012, 0.2665], ["Hf", 0.0209, 0.8843, 0.2629], ["O", 0.5746, 0.1969, 0.8621], ["O", 0.6033, 0.565, 0.823], ["O", 0.4436, 0.4093, 0.2775], ["O", 0.7449, 0.6955, 0.5149], ["O", 0.6188, 0.9732, 0.9655], ["O", 0.9076, 0.166, 0.5716], ["Hf", 0.9397, 0.3547, 0.0776], ["O", 0.4285, 0.1658, 0.4265], ["Hf", 0.4958, 0.6037, 0.2098], ["O", 0.022, 0.1616, 0.0731], ["O", 0.1216, 0.6399, 0.5991], ["O", 0.9269, 0.7312, 0.3276], ["Y", 0.4155, 0.5675, 0.7274], ["Hf", 0.2476, 0.3076, 0.7786], ["O", 0.3814, 0.7279, 0.8865], ["O", 0.4735, 0.9894, 0.1565], ["O", 0.2817, 0.9692, 0.9919], ["O", 0.4459, 0.014, 0.7778], ["Hf", 0.3921, 0.0636, 0.5981], ["O", 0.8463, 0.0698, 0.8138], ["O", 0.9279, 0.8934, 0.6193], ["Y", 0.8033, 0.6801, 0.1637], ["Hf", 0.8805, 0.8437, 0.8155], ["O", 0.281, 0.2071, 0.9459], ["Hf", 0.2764, 0.7217, 0.4764], ["O", 0.6009, 0.7491, 0.1312], ["O", 0.9459, 0.5387, 0.1286], ["O", 0.6102, 0.0473, 0.5836], ["O", 0.6683, 0.9325, 0.3534], ["O", 0.9166, 0.6756, 0.7301], ["O", 0.8586, 0.8988, 0.1566], ["O", 0.9304, 0.5161, 0.4942], ["Hf", 0.3601, 0.0492, 0.2915], ["Hf", 0.9139, 0.2504, 0.7434], ["O", 0.1568, 0.2822, 0.4221], ["Y", 0.5871, 0.8259, 0.5164], ["O", 0.1438, 0.7815, 0.1449], ["O", 0.6483, 0.3074, 0.4005], ["O", 0.0678, 0.375, 0.665], ["O", 0.4134, 0.389, 0.8806], ["O", 0.3229, 0.5708, 0.1139], ["O", 0.5447, 0.4669, 0.0695], ["O", 0.4999, 0.2335, 0.0927], ["Hf", 0.1328, 0.581, 0.1604], ["O", 0.0956, 0.1725, 0.7916], ["O", 0.964, 0.0523, 0.36], ["Hf", 0.2208, 0.7857, 0.9609], ["O", 0.7064, 0.1439, 0.212], ["O", 0.1033, 0.6345, 0.9461], ["O", 0.3628, 0.258, 0.6392], ["Y", 0.7252, 0.4888, 0.4872], ["O", 0.2303, 0.4948, 0.7897], ["O", 0.4284, 0.6927, 0.3605], ["O", 0.7515, 0.3494, 0.0408], ["O", 0.1606, 0.5894, 0.3468], ["Hf", 0.6317, 0.3314, 0.2019], ["Hf", 0.0958, 0.1998, 0.2633], ["O", 0.4063, 0.7404, 0.6122], ["O", 0.066, 0.8954, 0.886], ["Hf", 0.6157, 0.3867, 0.8921], ["Hf", 0.1256, 0.0741, 0.9454], ["Hf", 0.0397, 0.0211, 0.5404], ["O", 0.5419, 0.4637, 0.5785], ["Hf", 0.9447, 0.7137, 0.5247], ["O", 0.3042, 0.4963, 0.5239], ["O", 0.9323, 0.3043, 0.2618], ["O", 0.6757, 0.5319, 0.274], ["O", 0.7489, 0.3374, 0.7443], ["Hf", 0.0465, 0.544, 0.7864], ["O", 0.2081, 0.0379, 0.6133], ["O", 0.1474, 0.3887, 0.1174], ["O", 0.3773, 0.9257, 0.4492], ["Hf", 0.1137, 0.4541, 0.4888], ["O", 0.6904, 0.8565, 0.7469]]}, "structure_after_r2scan": {"lattice_angstrom": [[10.412, -0.299, -0.287], [-0.299, 10.689, 0.015], [-0.287, 0.015, 10.322]], "sites_fractional": [["Hf", 0.6771, 0.9548, 0.1718], ["O", 0.1046, 0.8401, 0.4574], ["Hf", 0.6639, 0.0501, 0.7828], ["Hf", 0.393, 0.3457, 0.4627], ["O", 0.9679, 0.394, 0.8862], ["Hf", 0.4605, 0.0781, 0.9713], ["Y", 0.7486, 0.1263, 0.4231], ["O", 0.7991, 0.731, 0.9618], ["O", 0.2638, 0.2185, 0.2025], ["Hf", 0.332, 0.3613, 0.0887], ["Y", 0.5862, 0.7598, 0.9148], ["O", 0.1738, 0.0152, 0.2547], ["Hf", 0.0258, 0.8845, 0.273], ["O", 0.5933, 0.1985, 0.8821], ["O", 0.5948, 0.5793, 0.8197], ["O", 0.4327, 0.4068, 0.2759], ["O", 0.7508, 0.6884, 0.5186], ["O", 0.6251, 0.9705, 0.9671], ["O", 0.9063, 0.1694, 0.5703], ["Hf", 0.9378, 0.3574, 0.0823], ["O", 0.4393, 0.1631, 0.4127], ["Hf", 0.4953, 0.598, 0.2204], ["O", 0.0217, 0.1745, 0.0692], ["O", 0.1313, 0.6312, 0.6108], ["O", 0.9317, 0.723, 0.3289], ["Y", 0.4006, 0.5738, 0.7236], ["Hf", 0.2512, 0.312, 0.7476], ["O", 0.3688, 0.7497, 0.8943], ["O", 0.474, 0.97, 0.1479], ["O", 0.2732, 0.9987, 0.9921], ["O", 0.4551, 0.0161, 0.7779], ["Hf", 0.401, 0.0503, 0.5869], ["O", 0.8473, 0.1101, 0.8267], ["O", 0.931, 0.8856, 0.629], ["Y", 0.802, 0.6665, 0.1664], ["Hf", 0.8833, 0.8146, 0.8201], ["O", 0.2733, 0.2317, 0.9318], ["Hf", 0.2876, 0.7565, 0.4604], ["O", 0.6014, 0.7406, 0.1326], ["O", 0.9512, 0.5381, 0.137], ["O", 0.6147, 0.042, 0.5877], ["O", 0.6802, 0.9293, 0.3621], ["O", 0.9223, 0.66, 0.7338], ["O", 0.8598, 0.8948, 0.1625], ["O", 0.9274, 0.5162, 0.4911], ["Hf", 0.364, 0.0647, 0.261], ["Hf", 0.9049, 0.2679, 0.7352], ["O", 0.1745, 0.3017, 0.4146], ["Y", 0.605, 0.8187, 0.5205], ["O", 0.1588, 0.7869, 0.1616], ["O", 0.669, 0.306, 0.3918], ["O", 0.0631, 0.3806, 0.6673], ["O", 0.4392, 0.377, 0.7958], ["O", 0.3261, 0.5732, 0.1157], ["O", 0.5202, 0.4394, 0.0509], ["O", 0.4716, 0.2105, 0.1189], ["Hf", 0.1405, 0.5895, 0.162], ["O", 0.0942, 0.1588, 0.7541], ["O", 0.9797, 0.0483, 0.3787], ["Hf", 0.2184, 0.8099, 0.973], ["O", 0.7015, 0.1372, 0.2062], ["O", 0.1031, 0.6523, 0.9529], ["O", 0.3544, 0.2239, 0.6198], ["Y", 0.715, 0.4773, 0.5063], ["O", 0.239, 0.4831, 0.8377], ["O", 0.4445, 0.6989, 0.3648], ["O", 0.7464, 0.3626, 0.0452], ["O", 0.1839, 0.5934, 0.3585], ["Hf", 0.6267, 0.3251, 0.1971], ["Hf", 0.0854, 0.1915, 0.2727], ["O", 0.411, 0.7546, 0.61], ["O", 0.0555, 0.9064, 0.8951], ["Hf", 0.6133, 0.3959, 0.8725], ["Hf", 0.1163, 0.0939, 0.9349], ["Hf", 0.041, 0.0267, 0.5738], ["O", 0.5149, 0.4723, 0.5436], ["Hf", 0.9508, 0.7083, 0.5277], ["O", 0.2824, 0.4463, 0.5848], ["O", 0.9342, 0.298, 0.267], ["O", 0.6703, 0.5228, 0.2665], ["O", 0.7434, 0.3598, 0.7124], ["Hf", 0.0631, 0.5413, 0.7957], ["O", 0.2214, 0.0006, 0.6176], ["O", 0.1429, 0.4033, 0.1169], ["O", 0.3729, 0.9291, 0.4207], ["Hf", 0.1071, 0.4624, 0.4879], ["O", 0.7002, 0.8603, 0.7542]]}, "run_times": ["r²SCAN and HSE06 on the channel's crystal in our DFT code (8 atoms): 40 s on 16 vCPUs (AMD EPYC).", "melt, quench and vibrations of the glass with PET-MAD, 6 runs (87 atoms): 1,227 to 1,283 s each on 4 vCPUs (AMD EPYC).", "r²SCAN relaxation of the glass in our DFT code, 6 runs (87 atoms): 89 to 566 s each on 16 vCPUs (AMD EPYC, Intel Xeon).", "levels of the glass in our DFT code, once with HSE06 and twice with dielectric-dependent PBE0, 6 runs (87 atoms): 328 to 394 s each on 16 vCPUs (AMD EPYC).", "melt and quench of the insulator on the channel with PET-MAD, 10 runs (220 atoms): 454 to 1,234 s each on 16 vCPUs (AMD EPYC, Intel Xeon).", "r²SCAN relaxation of the stack in our DFT code, 10 runs (220 atoms): 200 to 458 s each on 16 vCPUs (AMD EPYC)."]}